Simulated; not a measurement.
{"formula": "BaCa2MgSi2O8", "space_group": "P-3", "property": "quasiparticle band gap", "method": {"name": "G₀W₀ from r²SCAN, without phonons or spin–orbit coupling, but for the values that name the coupling", "program": "dft", "known_error": "In our tests on 11 crystals to which it gave over 7 eV, G₀W₀ from r²SCAN missed the measured band gap by 0.45 eV on average and by up to 0.9, and was too wide in all five oxides and too narrow in three of four fluorides."}, "notes": ["For the gap with spin–orbit coupling, each band edge is moved as the coupling moves it in r²SCAN.", "Excitons absorb light below this gap: by some tens of meV in a covalent semiconductor, by up to several tenths of an eV in an oxide, and by 1 to 4 eV where molecular ions or separate groups, such as NO₂⁻ or VO₄³⁻, hold them.", "The DFT code gives the quasiparticle levels, and our own scripts extrapolate them in plane waves and k-points and interpolate them onto a denser mesh of k-points.", "Coordinates of k are in the reciprocal axes of the conventional cell."], "caution": "Some of these results are doubtful; see the notes after them.", "values": {"band_gap_eV": 8.12, "gap_type": "indirect", "valence_top_at": "near k = (0.33, 0.32, 0.04)", "conduction_bottom_at": "Γ", "least_direct_gap_eV": 8.22, "least_direct_gap_at": "Γ", "numerical_error_eV": 0.09, "quasiparticle_weight_at_valence_top": 0.79, "quasiparticle_weight_at_conduction_bottom": 0.86, "gap_between_the_same_states_in_r²SCAN_eV": 6.01, "gap_between_the_same_states_with_bare_exchange_eV": 15.6, "band_gap_with_spin_orbit_eV": 8.12, "least_direct_gap_with_spin_orbit_eV": 8.21}, "structure": {"cell": {"a": 5.425, "c": 6.8}, "sites": [["Ba", "1a", 0, 0, 0], ["Ca", "2d", "1/3", "2/3", 0.3407], ["Mg", "1b", 0, 0, 0.5], ["Si", "2d", "1/3", "2/3", 0.7727], ["O", "2d", "1/3", "2/3", 0.0085], ["O", "6g", 0.1163, 0.3544, 0.6752]], "relaxed_in": "r²SCAN", "starting_structure": "a measured one from the Crystallography Open Database"}, "ground_state": {"method": "r²SCAN", "program": "dft", "energy_above_hull_meV_per_atom": 0, "band_gap_eV": 6.01, "magnetic_order": "none"}, "notes_on_the_results": {"notes": ["Those differ slightly, which adds to the error of any difference between the runs, and can by itself fail a check.", "On 36 k-points, with the screening and the empty bands cut off at 100 eV, G₀W₀'s gap is an unconverged 7.59 eV. Extrapolating the mesh, from 18 and 36 points, changes that by −0.01 eV. Extrapolating the basis, by runs with harder PAW files and cutoffs of up to 260 eV on a coarser mesh, and by a remainder that is fitted to higher cutoffs in small cells, changes it by +0.54 eV. The numerical error is about ±0.09 eV, mostly from the basis.", "Leaving out phonons usually makes so wide a gap wider than the real one, but G₀W₀ itself can fall short here, and the two errors then partly cancel: against measured gaps with the phonons' narrowing removed, G₀W₀ from r²SCAN was 0.3 eV too narrow in MgO and 0.9 in LiF.", "Spin–orbit coupling changes r²SCAN's gap by under 0.02 eV.", "The remaining notes are on the crystal's structure and ground state.", "Learned potentials relaxed some other structures of this formula and put them higher, and DFT didn't calculate them, so one may still be lower."]}, "run_times": {"this_property": ["G₀W₀@r²SCAN quasiparticle energies with their ground state, 3 runs (14 atoms, 442 bands, 100 eV screening cutoff): from 8 s (3 k-points) to 29 s (36 k-points) on 4 vCPUs (AMD EPYC), summing to 56 s.", "G₀W₀@r²SCAN quasiparticle energies with their ground state, 3 runs (14 atoms, 3 k-points): from 44 s (471 bands, 105 eV screening cutoff) to 11 min (1,698 bands, 260 eV screening cutoff) on 4 vCPUs (AMD EPYC), summing to 14 min.", "r²SCAN single point with band energies, 2 runs (14 atoms, 72 k-points): 8 s (bands at 2 k-points) and 9 s (bands at 10 k-points) on 4 vCPUs (AMD EPYC).", "r²SCAN+SOC single point with band energies (14 atoms, 72 k-points, with a search for the band edges over many further k-points): 11 s on 16 vCPUs (AMD EPYC).", "Together these used 63 vCPU-minutes."]}}